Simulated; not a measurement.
{"formula": "Bi3NiMn2O9", "space_group": "C2/c", "property": "orbital make-up of the electronic states", "method": {"name": "r²SCAN+U (U = 2.4 eV on Ni and 1.7 eV on Mn), with Löwdin's projections of the states", "program": "our DFT code", "known_error": "In our tests on eleven compounds of Cr to Ni, VASP's U, which acts on other orbitals than our DFT code's, gave the d states 1 to 9 points more of the valence edge, in one made the lowest empty state another band's, and moved the d states' centre up by up to 0.4 eV and the anion's p down by up to 0.6 in the five where those were compared, while another choice of orbitals often changes a share by 10 to 60% of itself."}, "notes": ["Our DFT code projects the states on free atoms' orbitals, made orthogonal by Löwdin's method, and our own script averages over energy, so counts and shares are approximate.", "A shell's centre is the mean energy of the middle 80% of its filled states, over all its element's atoms, and its marks are the means around their 10% and 90% points. Its count includes its share of the bonds, so a formally empty shell has one too.", "What a shell has below the lowest energy that is counted, as in the 2s bands of N, O and F, is left out, so its count can be short.", "Energies are from the Fermi level, and states are counted down to −12 eV, or −17 for Bi 6s. A shell may have gaps between its marks, so its centre is a mean and needn't be a level. Weight in a distant band can pull a mark far out, and the centre too.", "The U lowers the filled states of the shell that it acts on and raises the empty ones, so these figures depend on its size.", "Densities of states are of both spins, and are converged to about 5%, except beside narrow peaks and in dips. Those at the Fermi level are averaged over about 0.1 eV, so beside a steep edge they take in its tail.", "The rest of the states lies in shells that aren't named, such as most elements' outer s, or in no orbital, as between the atoms. Most metals' empty p shells aren't projected on, so their neighbours' counts and shares take in part of that weight.", "These states are calculated without spin–orbit coupling, which would split Bi 6p.", "The remaining notes are on the crystal's structure and ground state.", "r²SCAN+U can choose the wrong magnetic order, or give one to a crystal that really has none."], "caution": "The crystal's structure or ground state is in some doubt; see the notes after the results.", "values": {"filled_shells": {"Bi 6s": {"electrons_per_atom": 1.8, "centre_eV": -9.65, "lower_mark_eV": -11.3, "upper_mark_eV": -2.3}, "Bi 6p": {"electrons_per_atom": 1.3, "centre_eV": -4.96, "lower_mark_eV": -6.8, "upper_mark_eV": -2.7}, "Ni 3d": {"electrons_per_atom": 8.2, "centre_eV": -3.93, "lower_mark_eV": -6.5, "upper_mark_eV": -2.0}, "Mn 3d": {"electrons_per_atom": 4.9, "centre_eV": -4.67, "lower_mark_eV": -6.7, "upper_mark_eV": -1.8}, "O 2p": {"electrons_per_atom": 5.0, "centre_eV": -3.98, "lower_mark_eV": -6.6, "upper_mark_eV": -1.7}}, "states_at_the_fermi_level_per_eV_per_atom": 0.071, "mean_states_per_eV_per_atom_in_ranges_from_the_fermi_level": {"−1.5 to 0 eV": 0.2, "−0.3 to 0 eV": 0.13, "0 to 0.3 eV": 0.062, "0 to 1.5 eV": 0.1}, "shares_at_the_fermi_level_percent": {"O 2p": 48, "Mn 3d": 41, "Ni 3d": 4, "Bi 6p": 1, "Bi 6s": 1, "the rest": 6}, "states_at_the_fermi_level_per_eV_per_atom_of_its_element": {"Bi 6s": 0.002, "Bi 6p": 0.005, "Ni 3d": 0.042, "Mn 3d": 0.22, "O 2p": 0.057}}, "structure": {"cell": {"a": 9.452, "b": 5.614, "c": 13.276, "beta": 89.23}, "sites": [["Bi", "4e", 0, 0.0339, 0.25], ["Bi", "8f", 0.179, 0.482, 0.4262], ["Ni", "4a", 0, 0, 0], ["Mn", "8f", 0.1618, 0.4937, 0.1687], ["O", "4e", 0, 0.5828, 0.25], ["O", "8f", 0.0422, 0.2501, 0.1049], ["O", "8f", 0.1189, 0.2514, 0.5678], ["O", "8f", 0.1877, 0.0847, 0.9237], ["O", "8f", 0.2153, 0.2333, 0.2638]], "relaxed_in": "r²SCAN+U (U = 2.4 eV on Ni and 1.7 eV on Mn)", "starting_structure": "a calculated one from the Materials Project"}, "ground_state": {"method": "r²SCAN+U", "program": "our DFT code", "energy_above_hull_meV_per_atom": 68, "magnetic_order": "ferromagnetic", "kind_of_order_is_decided_in_this_method": false}, "notes_on_the_results": {"notes": ["Within 1.5 eV of the Fermi level the density of states, per eV and atom and averaged over about 0.1 eV, is highest (0.67) at −1.40 eV. Within 1.5 eV of the Fermi level it is lowest (0.011) at −0.70 eV.", "The remaining notes are on the crystal's structure and ground state.", "The magnetic order is undecided, since the lowest states are too close to rank with confidence.", "The gap depends on the order: in r²SCAN+U and on the same k-points, another state, with opposed spins and no net moment, has a gap of 0.37 eV.", "The electrons with a U may settle in several states, and this is the lowest that a search found in this cell.", "The crystal comes out as a metal with its U, which suits insulators: a U favours moments, and an order of charges or orbitals that would open a gap can be missed."]}, "run_times": {"this_property": ["Our DFT code, r²SCAN+U single point with density of states (30 atoms, 192 k-points, 980-point k-mesh for the density of states, spin-polarised): 5.1 min on 16 vCPUs (AMD EPYC)."]}}